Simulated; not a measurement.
{"defect": "Si in place of Ti", "place": "0.9 Å from the electrode's outer plane at interface 1", "stack": "amorphous HfO₂ between TiN(001) electrodes with 5.2 more O per nm²", "series": ["The electrode's outermost Ti site at interface 1, in a stack of amorphous HfO₂ between TiN(001) electrodes with 5.2 more O per nm², by what takes it", "Si in place of Ti, in a stack of amorphous HfO₂ between TiN(001) electrodes with 5.2 more O per nm², by its depth"], "model": "The clean cell has 301 atoms and an area of 116 Å², with sides of 10.8 and 10.8 Å. It repeats the electrode and the oxide with no vacuum, so it's a shorted capacitor with two interfaces, whose outer planes of metal are 20.0 Å apart. The electrode is 5 atomic planes of rock-salt TiN(001). It has r²SCAN's lattice. The oxide has 6 O atoms beyond its formula for each interface. So thin a glass lies partly in layers along the electrodes. In r²SCAN this glass's bands lie about 0.3 eV higher in its middle than near its faces, which a charged defect feels, and which the given edges average out. The learned potential PET-MAD melted the oxide and cooled it over 19 ps to its bulk's density, with springs that kept the electrode whole and the layers from mixing. r²SCAN took the lowest of 3 such stacks, tried 14 local disturbances on it (none of the last round lowered it by over 0.06 eV), and relaxed its atoms and period. It is one model, and a real interface has many structures. A barrier comes from a straight line through the oxide's inner potentials, extended towards the metal, though in a glass they can bend. ", "method": "Plane-wave PAW DFT, with waves that fade out about a cutoff of 510 eV and end at 561, a shifted 2×2×1 k-mesh and 0.2 eV of Gaussian smearing, extrapolated to none. The meta-GGA r²SCAN relaxed all the atoms. The screened hybrid HSE06, the meta-GGA LAK and the GGA PBEsol are single points on its structures. Each functional's last run had a search for lower electronic states, and a free spin unless a note says otherwise. A hybrid gives the oxide the widest gap of these, and is the least suited to the metal. The learned potential PET-MAD relaxed 29 starts at this site. r²SCAN relaxed 3 of the resulting forms. Before r²SCAN's lowest form was chosen, another learned potential relaxed 64 distortions of the best so far, and r²SCAN relaxed 1 of the new forms that it gave. The lattice is the clean stack's. Every formation energy includes r²SCAN's step to a 4×4×1 mesh, which is +0.06 eV. The oxide's band edges are its bulk's in the same functional, lined up by the potential at its inner atoms. A glass's lie in the tails of its bands. The cell is neutral, so any charge on the defect comes from the electrodes, whose Fermi level sets it. Every value is for this cell's 8.6 × 10¹³ defects per cm², with no correction to a lone defect. Inside the oxide that density favours smaller charges, lowers a positive defect's levels and raises a negative one's. No value has vibrations or temperature.", "known_errors": "Against 10 measured barriers for electrons, in stacks with stoichiometric interfaces, HSE06 was 1.34 eV off on average (42% of their size), mostly too low. That failed our check, as it did no better between like cases than predicting no change. Against 8 measured barriers for electrons, in stacks with oxidised interfaces, HSE06 was 0.80 eV off on average (25% of their size), mostly too low. That failed our check, as it did no better between like cases than predicting no change. A defect's shift of the barrier had the measured sign in 9 of 9 cases in HSE06, as a median over sites, though 7 of those medians were under 0.1 eV. No formation energy or size of a shift was checked. Where this model's barriers differ from a real gate's, a defect inside the oxide can take another charge there, and its energy differs by about its charge times that. In r²SCAN, doubling the cell's area (at one k-point) lowered the formation energies of charged defects inside the oxide by 0.07 to 0.21 eV in HfO₂ (four cases, averaging 3.5% of their mean size) and by 0.4 to 0.5 eV in SiO₂ (three, 23%). It moved two in amorphous Al₂O₃ by −0.1 and +0.7 eV, the second of which had rebuilt the small cell's glass, and two at an interface by up to 0.06 eV. A harder search, from other random starts, agreed within 0.02 eV in 22 of 23 sampled cases, and lowered one O vacancy in a glass by 1.4 eV (23%). Both used only PET-MAD. Further starts from another learned potential lowered 5 of 50 cases by over 0.1 eV, by a median of 0.4 eV (19%) and up to 4.8, and the method says whether this case had those. No search annealed, so a lower form can still be missed, above all in a glass.", "notes": ["In r²SCAN Ti124 has left its site, in the electrode's outer plane at interface 1, for a place 2.7 Å away and 2.0 Å from the electrode's outer plane at interface 1. So the values are of the defect together with that rearrangement."], "conventions": "A formation energy exchanges atoms with Si and hcp Ti. A solid element has its r²SCAN structure and no spin, and a hybrid's energy for a metal is a doubtful zero. Edges and peaks count from the Fermi level, and the near atoms' places from the defect, with z rising through the oxide from interface 1 to 2. The barrier runs from the Fermi level to the oxide's conduction edge. The bands' shift fades towards a far electrode because the two are shorted. The barrier's shift follows that of the bands back to the nearer interface, and a positive one raises the electrode's effective work function.", "the_site_in_the_clean_stack_in_r²SCAN": [{"atom": "Ti117", "bonds_angstrom": ["O 1.73", "N 2.14", "N 2.15", "N 2.17", "N 2.17", "N 2.42"], "bader_charge": 2.05}], "agreement_of_the_functionals": {"formation_energy": "the same sign in all, with a spread of 0.05 eV, or 4% of its mean size", "shift_of_the_barrier": "the same sign in all, with a spread of 0.15 eV, or 38% of its mean size"}, "relaxed_structure": {"r²SCAN": {"bonds_angstrom": {"Si302": {"O223": 1.66, "O132": 1.68, "N113": 1.74, "N112": 1.77}}, "new_bonds_between_host_atoms_angstrom": {"Ti124–O188": 2.07, "Ti124–O192": 2.11, "Ti124–O216": 1.94, "Ti124–O287": 1.91, "Hf176–O223": 2.27, "Hf176–O292": 2.18}, "broken_bonds_angstrom": {"N90–Ti124": 4.67, "N112–Ti124": 4.61, "N113–Ti124": 3.65, "N120–Ti124": 3.69, "Hf164–O192": 3.05, "Hf176–O216": 2.9}, "largest_move_of_a_host_atom_angstrom": {"within 5 Å": 2.73, "beyond": 0.43}, "near_atoms_angstrom": {"Si302": [0.0, 0.0, 0.0], "O223": [0.51, 1.06, 1.17], "O132": [-0.8, -0.98, 1.11], "N113": [-1.23, 0.75, -0.98], "N112": [1.28, -0.88, -0.85], "Hf176": [-0.39, -0.01, 2.95], "Ti95": [-1.14, 0.67, -3.0], "Ti118": [-1.51, 2.82, -0.86], "Ti94": [1.24, -0.88, -2.96], "Ti125": [-3.28, 0.28, -0.89], "N83": [0.89, 1.13, -3.1], "O282": [-1.53, 2.9, 1.03], "N90": [-0.78, -1.35, -3.08], "Ti123": [1.61, -2.97, -0.81], "N107": [0.43, 3.29, -1.05], "Ti116": [3.39, -0.4, -0.69], "Ti124": [-2.8, -1.79, 1.11]}}}, "other_minima_without_the_electronic_search": {"r²SCAN": [{"eV_higher": 1.06, "bonded_to": "two N and two O"}, {"eV_higher": 1.26, "bonded_to": "three O and one N"}]}, "electrons": {"HSE06": {"bader_charges": {"Si302": 3.2, "O223": -1.55, "O132": -1.52, "N113": -1.92, "N112": -1.94}, "their_changes_from_the_clean_stack": {"O223": -0.4, "O132": -0.34, "N113": -0.21, "N112": -0.22}, "spin_on_the_near_atoms_muB": 0.0, "shift_of_the_oxide's_bands_eV_by_distance_from_that_interface": {"4 Å": -0.39, "7 Å": -0.34, "10 Å": -0.25, "13 Å": -0.2, "16 Å": -0.12}}, "LAK": {"bader_charges": {"Si302": 3.26, "O223": -1.56, "O132": -1.52, "N113": -1.94, "N112": -1.96}, "their_changes_from_the_clean_stack": {"O223": -0.41, "O132": -0.34, "N113": -0.23, "N112": -0.23}, "spin_on_the_near_atoms_muB": 0.0, "shift_of_the_oxide's_bands_eV_by_distance_from_that_interface": {"4 Å": -0.31, "7 Å": -0.29, "10 Å": -0.22, "13 Å": -0.17, "16 Å": -0.1}}, "r²SCAN": {"bader_charges": {"Si302": 3.22, "O223": -1.54, "O132": -1.5, "N113": -1.9, "N112": -1.92}, "their_changes_from_the_clean_stack": {"O223": -0.42, "O132": -0.35, "N113": -0.23, "N112": -0.24}, "spin_on_the_near_atoms_muB": 0.0, "shift_of_the_oxide's_bands_eV_by_distance_from_that_interface": {"4 Å": -0.3, "7 Å": -0.28, "10 Å": -0.21, "13 Å": -0.16, "16 Å": -0.1}}, "PBEsol": {"bader_charges": {"Si302": 3.11, "O223": -1.48, "O132": -1.45, "N113": -1.81, "N112": -1.82}, "their_changes_from_the_clean_stack": {"O223": -0.42, "O132": -0.35, "N113": -0.24, "N112": -0.24}, "spin_on_the_near_atoms_muB": 0.0, "shift_of_the_oxide's_bands_eV_by_distance_from_that_interface": {"4 Å": -0.25, "7 Å": -0.23, "10 Å": -0.18, "13 Å": -0.14, "16 Å": -0.08}}}, "run_times": ["search of the defect's forms with the learned potential PET-MAD (301 atoms): 325 s on 16 vCPUs (AMD EPYC).", "relaxation with r²SCAN, 5 runs (301 atoms): 154 to 2,169 s each on 16 vCPUs (AMD EPYC, Intel Xeon, Intel Xeon 6975P-C).", "single point with r²SCAN, 4 runs (301 atoms): 286 to 2,171 s each on 32 vCPUs (AMD EPYC, AMD EPYC 9755, Intel Xeon).", "relaxations with a learned potential, and not DFT (301 atoms): 10 s on one shared H100.", "relaxation with r²SCAN (301 atoms): 24 s on one H100.", "single point with HSE06 (301 atoms): 254 s on one H200.", "single point with HSE06 (301 atoms): 334 s on one H100.", "single point with LAK, 2 runs (301 atoms): 704 to 1,858 s each on 32 vCPUs (AMD EPYC, Intel Xeon).", "single point with PBEsol, 2 runs (301 atoms): 631 to 1,521 s each on 32 vCPUs (AMD EPYC, AMD EPYC 9755)."]}